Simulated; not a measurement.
{"formula": "C32H37BrO5", "space_group": "P1", "property": "Bader charges", "method": {"name": "r²SCAN+rVV10, with Bader's analysis of the density", "program": "our DFT code", "known_error": "In our tests on over 100 crystals, our DFT code's and VASP's mean charges of an element differed by 0.01 e in the median, and by about 0.3 e at most, in perchlorates, where our DFT code's match a calculation with all the electrons."}, "notes": ["Sites are numbered by element in the order of the structure's list, and are given only where an element's atoms differ by 0.05 e or more.", "A Bader charge is not an oxidation state: in a salt it's usually smaller, and in an alloy it also counts how the atoms share the space.", "Our own script averages the atoms' charges, and gives any maximum of the density on a bond between two like atoms of a non-metal or metalloid to those atoms.", "The remaining notes are on the crystal's structure and ground state.", "In a crystal of molecules, the gap in r²SCAN+rVV10 was typically 35 to 45% narrower than by G₀W₀ in our tests."], "values": {"mean_charges_e": {"C": 0.14, "H": 0.03, "O": -1.15, "Br": -0.08}, "charges_of_unlike_sites_e": {"C1": -0.07, "C2": 0.03, "C3": -0.12, "C4": -0.02, "C5": 0.0, "C6": 0.04, "C7": 0.02, "C8": -0.02, "C9": 0.5, "C10": -0.03, "C11": -0.07, "C12": -0.02, "C13": -0.04, "C14": 0.97, "C15": 1.63, "C16": 0.51, "C17": 0.42, "C18": -0.09, "C19": 0.01, "C20": 0.53, "C21": -0.07, "C22": -0.02, "C23": 0.1, "C24": 0.03, "C25": -0.03, "C26": -0.01, "C27": -0.02, "C28": 0.45, "C29": 0.02, "C30": -0.06, "C31": 0.02, "C32": 0.01, "H1": 0.0, "H2": 0.02, "H3": 0.04, "H4": 0.0, "H5": 0.03, "H6": -0.01, "H7": 0.09, "H8": 0.06, "H9": 0.03, "H10": 0.01, "H11": 0.05, "H12": 0.07, "H13": 0.04, "H14": 0.02, "H15": 0.04, "H16": 0.04, "H17": -0.02, "H18": 0.03, "H19": 0.1, "H20": 0.0, "H21": 0.11, "H22": 0.01, "H23": 0.05, "H24": -0.01, "H25": 0.02, "H26": 0.04, "H27": 0.02, "H28": -0.01, "H29": 0.05, "H30": 0.08, "H31": 0.07, "H32": 0.09, "H33": -0.01, "H34": 0.02, "H35": 0.01, "H36": 0.0, "H37": 0.03, "O1": -1.04, "O2": -1.15, "O3": -1.19, "O4": -1.22, "O5": -1.14}, "mean_basin_volumes_Å3": {"C": 9.0, "H": 6.9, "O": 15.2, "Br": 35.1}}, "structure": {"cell": {"a": 5.858, "b": 9.603, "c": 12.104, "alpha": 90.29, "beta": 92.13, "gamma": 99.67}, "sites": [["C", "1a", 0, 0, 0], ["C", "1a", -0.0035, 0.4395, 0.2898], ["C", "1a", 0.0624, 0.3604, 0.3773], ["C", "1a", 0.0905, 0.3736, 0.8176], ["C", "1a", 0.1274, 0.4523, 0.1961], ["C", "1a", 0.2365, 0.9736, 0.0363], ["C", "1a", 0.2577, 0.296, 0.3748], ["C", "1a", 0.3229, 0.3875, 0.1909], ["C", "1a", 0.3276, 0.4614, 0.8041], ["C", "1a", 0.3532, 0.9086, 0.9456], ["C", "1a", 0.3693, 0.7715, 0.9424], ["C", "1a", 0.3879, 0.3105, 0.281], ["C", "1a", 0.439, 0.4169, 0.7004], ["C", "1a", 0.4456, 1.002, 0.8548], ["C", "1a", 0.4657, 0.3955, 0.0916], ["C", "1a", 0.4798, 0.7021, 0.8526], ["C", "1a", 0.4957, 0.4616, 0.9037], ["C", "1a", 0.5672, 0.67, 0.4523], ["C", "1a", 0.5721, 0.9449, 0.7695], ["C", "1a", 0.5939, 0.8065, 0.7704], ["C", "1a", 0.6223, 0.8122, 0.5096], ["C", "1a", 0.6473, 0.6063, 0.8999], ["C", "1a", 0.6706, 0.8514, 0.2969], ["C", "1a", 0.6922, 0.044, 0.6867], ["C", "1a", 0.7238, 0.7651, 0.1977], ["C", "1a", 0.7381, 0.7859, 0.4041], ["C", "1a", 0.7821, 0.0063, 0.2887], ["C", "1a", 0.8033, 0.8265, 0.603], ["C", "1a", 0.8868, 0.9794, 0.6382], ["C", "1a", 0.9257, 0.1219, 0.0124], ["C", "1a", 0.9917, 0.7822, 0.4343], ["C", "1a", 0.9982, 0.7558, 0.5593], ["H", "1a", -0.0189, 0.3863, 0.7446], ["H", "1a", 0.028, 0.982, 0.7005], ["H", "1a", 0.0364, 0.2129, 0.05], ["H", "1a", 0.0605, 0.7017, 0.3879], ["H", "1a", 0.0094, 0.4067, 0.8906], ["H", "1a", 0.0962, 0.8845, 0.4157], ["H", "1a", 0.073, 0.5095, 0.1258], ["H", "1a", 0.1062, 0.2625, 0.826], ["H", "1a", 0.1644, 0.7967, 0.601], ["H", "1a", 0.2227, 0.9011, 0.1065], ["H", "1a", 0.2957, 0.7005, 1.0064], ["H", "1a", 0.3064, 0.2356, 0.4445], ["H", "1a", 0.3431, 0.0733, 0.0639], ["H", "1a", 0.3339, 0.4379, 0.628], ["H", "1a", 0.3996, 0.6449, 0.4095], ["H", "1a", 0.4475, 0.3043, 0.704], ["H", "1a", 0.4818, 0.8468, 0.2969], ["H", "1a", 0.4903, 0.8789, 0.5097], ["H", "1a", 0.5401, 0.2607, 0.2758], ["H", "1a", 0.5689, 0.0679, 0.6218], ["H", "1a", 0.591, 0.3738, 0.901], ["H", "1a", 0.6128, 0.4772, 0.6924], ["H", "1a", 0.6263, 0.5806, 0.4914], ["H", "1a", 0.6313, 0.6564, 0.2013], ["H", "1a", 0.6733, 0.8118, 0.1205], ["H", "1a", 0.7213, 0.6417, 0.9813], ["H", "1a", 0.7132, 0.0553, 0.2164], ["H", "1a", 0.7514, 0.0654, 0.3627], ["H", "1a", 0.7596, 0.1448, 0.7279], ["H", "1a", 0.7891, 0.6039, 0.8445], ["H", "1a", 0.7533, 0.1374, 0.9863], ["H", "1a", 0.843, 0.4879, 0.2937], ["H", "1a", 0.9096, 0.7617, 0.196], ["H", "1a", 0.8861, 0.9104, 0.9613], ["H", "1a", 0.9576, 0.0386, 0.5668], ["H", "1a", 0.9694, 0.018, 0.2797], ["H", "1a", 0.9614, 0.6431, 0.5767], ["O", "1a", 0.2959, 0.6077, 0.7942], ["O", "1a", 0.3662, 0.4506, 0.0044], ["O", "1a", 0.4199, 0.1271, 0.8539], ["O", "1a", 0.6516, 0.3559, 0.0899], ["O", "1a", 0.7136, 0.7452, 0.6984], ["Br", "1a", 0.8758, 0.336, 0.5031]], "relaxed_in": "r²SCAN+rVV10", "starting_structure": "a measured one from the Crystallography Open Database"}, "ground_state": {"method": "r²SCAN+rVV10", "program": "our DFT code", "energy_above_hull_meV_per_atom": 179, "magnetic_order": "none"}, "notes_on_the_results": {"notes": ["The basins leave out 3% of the cell, where the density is under 0.001 electrons per bohr³."]}, "run_times": {"this_property": ["Our DFT code, r²SCAN+rVV10 single point with Bader charges (75 atoms, 60 k-points): 47 s on 16 vCPUs (AMD EPYC)."]}}